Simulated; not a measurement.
{"formula": "Y5GaSi2", "space_group": "I4/mcm", "property": "Bader charges", "method": {"name": "r²SCAN, with Bader's analysis of the density", "program": "our DFT code", "known_error": "In our tests on over 100 crystals, our DFT code's and VASP's mean charges of an element differed by 0.01 e in the median, and by about 0.3 e at most, in perchlorates, where our DFT code's match a calculation with all the electrons."}, "notes": ["Sites are numbered by element in the order of the structure's list, and are given only where an element's atoms differ by 0.05 e or more.", "A Bader charge is not an oxidation state: in a salt it's usually smaller, and in an alloy it also counts how the atoms share the space.", "Our own script averages the atoms' charges, and gives any maximum of the density on a bond between two like atoms of a non-metal or metalloid to those atoms.", "Electrons between the atoms, as in an electride, count as an atom's unless the density has a maximum there."], "caution": "The crystal's structure or ground state is in some doubt; see the notes after the results.", "structure": {"cell": {"a": 7.606, "c": 13.775}, "sites": [["Y", "4c", 0, 0, 0], ["Y", "16l", 0.1701, 0.6701, 0.1425], ["Ga", "4a", 0, 0, 0.25], ["Si", "8h", 0.374, 0.874, 0]], "relaxed_in": "r²SCAN", "starting_structure": "a calculated one from the Alexandria database"}, "values": {"mean_charges_e": {"Y": 1.38, "Ga": -2.58, "Si": -2.12}, "charges_of_unlike_sites_e": {"Y1": 1.43, "Y2": 1.37}, "mean_basin_volumes_Å3": {"Y": 19.2, "Ga": 40.6, "Si": 30.9}, "electrons_outside_the_atoms_per_formula_unit": 0.07}, "ground_state": {"method": "r²SCAN", "program": "our DFT code", "energy_above_hull_meV_per_atom": 23, "magnetic_order": "ferromagnetic", "kind_of_order_is_decided_in_this_method": false}, "notes_on_the_results": {"notes": ["The density has maxima away from the nuclei, whose 0.07 electrons per formula unit belong to no atom.", "The remaining notes are on the crystal's structure and ground state.", "The magnetic order is undecided, since the lowest states are too close to rank with confidence. DFT often gives a metal weak moments that the real one lacks, so this one's may not be real."]}, "run_times": {"this_property": ["Our DFT code, r²SCAN single point with Bader charges (16 atoms, 245 k-points, spin-polarised): 40 s on 16 vCPUs (AMD EPYC)."]}}